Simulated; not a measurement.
{"formula": "SrZnF5", "space_group": "C2/c", "property": "orbital make-up of the electronic states", "method": {"name": "r²SCAN, with Löwdin's projections of the states", "program": "our DFT code", "known_error": "In our tests on 61 crystals, our DFT code and VASP agreed within 0.05 eV on a centre and 1 point on a share nine times in ten, but another choice of orbitals often changes a share by 10 to 60% of itself, and typically moves a centre by 0.1 eV, or by 0.3 for an early metal's d and 0.7 for a metal's p."}, "notes": ["Our DFT code projects the states on free atoms' orbitals, made orthogonal by Löwdin's method, and our own script averages over energy, so counts and shares are approximate.", "A shell's centre is the mean energy of the middle 80% of its filled states, over all its element's atoms, and its marks are the means around their 10% and 90% points. Its count includes its share of the bonds, so a formally empty shell has one too.", "What a shell has below the lowest energy that is counted, as in the 2s bands of N, O and F, is left out, so its count can be short.", "In our tests against measurement (in arXiv:1505.05245 and arXiv:2007.11150), r²SCAN put the d states of Zn and Cd 1.6 to 3.2 eV too high.", "Energies are from the valence-band top, and states are counted down to −12 eV, or −17 for Zn 3d. A shell may have gaps between its marks, so its centre is a mean and needn't be a level. Weight in a distant band can pull a mark far out, and the centre too.", "The shares of the highest filled and the lowest empty state are means over any states that are degenerate with them. Those within 0.3 eV can differ, since a flatter band nearby can outweigh that state.", "The rest of the states lies in shells that aren't named, such as most elements' outer s, or in no orbital, as between the atoms. Most metals' empty p shells aren't projected on, so their neighbours' counts and shares take in part of that weight.", "The empty d shell of Sr is projected on for the shares, and not for the counts.", "The d shell of Sr is wide enough to take in part of the neighbours' states, so its weight in the filled states can be too high.", "The remaining notes are on the crystal's structure and ground state.", "r²SCAN can choose the wrong magnetic order, or give one to a crystal that really has none."], "caution": "The crystal's structure or ground state is in some doubt; see the notes after the results.", "values": {"filled_shells": {"Zn 3d": {"electrons_per_atom": 9.6, "centre_eV": -4.78, "lower_mark_eV": -5.7, "upper_mark_eV": -2.0}, "F 2p": {"electrons_per_atom": 5.7, "centre_eV": -1.77, "lower_mark_eV": -4.1, "upper_mark_eV": -0.8}}, "shares_within_0.3_eV_of_the_valence_band_top_percent": {"F 2p": 74, "Zn 3d": 23, "Sr 4d": 1, "the rest": 1}, "shares_within_0.3_eV_of_the_conduction_band_bottom_percent": {"F 2p": 68, "Zn 3d": 28, "Sr 4d": 1, "the rest": 2}, "shares_of_the_highest_filled_state_percent": {"F 2p": 73, "Zn 3d": 24, "Sr 4d": 1, "the rest": 1}, "shares_of_the_lowest_empty_state_percent": {"F 2p": 67, "Zn 3d": 29, "Sr 4d": 1, "the rest": 3}}, "structure": {"cell": {"a": 9.33, "b": 6.565, "c": 8.013, "beta": 115.43}, "sites": [["Sr", "4e", 0, 0.4487, 0.25], ["Zn", "4a", 0, 0, 0], ["F", "4e", 0, 0.069, 0.25], ["F", "8f", 0.008, 0.291, 0.9721], ["F", "8f", 0.2166, 0.013, 0.6098]], "relaxed_in": "r²SCAN", "starting_structure": "a calculated one from the Alexandria database"}, "ground_state": {"method": "r²SCAN", "program": "our DFT code", "energy_above_hull_meV_per_atom": 59, "magnetic_order": "antiferromagnetic"}, "notes_on_the_results": {"notes": ["The remaining notes are on the crystal's structure and ground state.", "In r²SCAN, a gap as narrow as this crystal's is often half the real one, or less."]}, "run_times": {"this_property": ["Our DFT code, r²SCAN single point with density of states, 2 runs (28 atoms, 72 k-points, 528-point k-mesh for the density of states, spin-polarised): 5.3 to 8.9 min each on 16 vCPUs.", "Of these, the runs added for the analysis of the shells (methods run: r²SCAN) used 2.4 vCPU-hours.", "Of these, the runs added for the analysis of the band edges (methods run: r²SCAN) used 85 vCPU-minutes.", "A calculation may also rest on runs that weren't added for it."]}}